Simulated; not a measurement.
{"material": "amorphous In₇₀Sn₁₈W₁₂ oxide", "nominal_atomic_percent": {"In": 25.27, "O": 63.9, "Sn": 6.5, "W": 4.33}, "how_its_cells_were_made": "The learned potential PET-MAD-S 1.6 cooled 6 melts of about 102 atoms (starting temperature 3000 to 3400 K) at 69 to 200 K/ps, with its pressure corrected to DFT's, to 45% of their starting temperature, and then to 300 K in a few ps. VASP, in r²SCAN+rVV10 without spin, then relaxed each glass's atoms and volume at 0 K. Springs kept the hot anions from pairing. So fast a quench leaves more disorder than a real glass has, and the composition may really crystallise or unmix.", "cell": "Number 4 of 6. One cell's values scatter about the glass's.", "atoms_in_the_cell": {"In": 24, "O": 63, "Sn": 6, "W": 5}, "structure": {"method": "A learned potential's quench, last relaxed in r²SCAN+rVV10 by our DFT code.", "cubic_cell_side_angstrom": 10.601, "positions_angstrom": {"In": [[7.36, 0.82, 3.08], [7.0, 9.55, 9.45], [2.2, 7.41, 6.4], [6.52, 3.6, 1.44], [3.0, 2.77, 6.85], [8.34, 5.74, 3.33], [1.38, 5.25, 9.01], [7.39, 0.66, 6.52], [4.36, 10.38, 7.03], [0.43, 6.24, 1.31], [2.95, 7.86, 2.89], [5.26, 6.79, 0.64], [4.31, 0.09, 1.34], [9.84, 8.72, 4.41], [1.7, 4.84, 4.13], [1.85, 0.14, 4.63], [6.83, 3.6, 5.73], [6.85, 7.47, 7.05], [8.2, 8.72, 1.58], [2.86, 8.91, 9.66], [4.86, 5.45, 4.04], [0.52, 10.24, 1.58], [10.41, 2.77, 6.88], [1.65, 1.66, 9.77]], "O": [[7.08, 7.77, 0.07], [6.74, 4.48, 3.76], [4.92, 4.89, 1.79], [6.76, 9.76, 4.97], [9.13, 10.11, 2.92], [1.32, 9.15, 3.19], [3.51, 1.1, 5.58], [8.26, 6.27, 8.02], [3.04, 3.49, 3.05], [10.15, 8.58, 0.75], [5.59, 1.87, 2.25], [1.55, 3.23, 8.37], [3.84, 8.46, 0.88], [8.86, 3.45, 9.76], [4.39, 3.57, 8.38], [0.53, 6.2, 5.39], [7.93, 5.18, 1.3], [6.65, 2.34, 10.33], [8.34, 2.56, 6.66], [5.0, 7.21, 2.77], [1.28, 4.33, 0.35], [0.76, 1.35, 3.1], [0.98, 9.58, 8.86], [10.14, 4.67, 7.71], [4.14, 9.04, 4.44], [3.24, 1.08, 8.39], [8.34, 2.29, 1.58], [3.72, 5.54, 10.14], [0.93, 9.06, 5.79], [3.08, 5.74, 7.58], [8.14, 0.0, 0.4], [4.56, 3.67, 5.27], [1.58, 7.2, 10.15], [3.35, 0.6, 3.07], [0.47, 7.0, 7.73], [3.07, 6.45, 4.69], [10.52, 4.17, 2.8], [5.62, 1.46, 7.37], [2.23, 10.58, 0.38], [3.31, 8.72, 7.6], [5.92, 7.11, 5.21], [5.12, 10.5, 10.0], [9.99, 6.96, 3.0], [5.28, 7.18, 8.66], [3.6, 2.43, 0.2], [6.16, 5.06, 9.87], [6.31, 9.43, 7.46], [6.12, 9.73, 2.4], [6.36, 1.67, 4.74], [8.98, 9.02, 8.48], [0.92, 1.04, 6.43], [8.81, 4.93, 5.35], [8.8, 7.57, 5.95], [10.41, 1.58, 0.73], [8.99, 2.21, 3.96], [5.97, 5.19, 7.05], [10.18, 1.3, 8.85], [2.23, 5.95, 2.27], [9.14, 10.32, 5.88], [1.43, 3.49, 5.62], [7.8, 0.86, 8.69], [7.51, 7.7, 3.27], [9.88, 6.15, 10.15]], "Sn": [[4.99, 1.85, 9.29], [10.45, 10.21, 7.35], [4.4, 2.09, 3.94], [8.11, 5.34, 9.85], [3.13, 4.22, 1.11], [10.41, 8.01, 9.42]], "W": [[5.87, 8.58, 4.01], [4.73, 5.44, 8.41], [9.69, 6.01, 6.52], [10.03, 2.46, 2.57], [8.63, 1.66, 10.09]]}}, "density": {"method": "The volume that VASP's r²SCAN+rVV10 gave after the learned potential's quench.", "known_error": "It was 4% from the measured density (root mean square) in 45 oxide glasses and dense films.", "g_per_cm3": 7.52}, "thermal_conductivity": {"method": "Calculated by the harmonic theory of Allen and Feldman, in r²SCAN+rVV10 without spin, by our plane-wave PAW DFT code. That relaxed the cell's atoms again at its volume, to 0.003 eV/Å, and found its force constants by perturbation theory, at 500 eV and Γ. They were interpolated to 4×4×4 wavevectors, with the long-ranged forces of the Born charges. A mode's diffusivity sums its couplings to the others by the heat flux, and we gave that sum's delta function a Gaussian's standard deviation of 1.1 meV, which is four spacings of the lower half of the modes. The modes have Bose–Einstein statistics, and the structure is frozen at every temperature. Anharmonicity, the long free paths of sound waves, any electrons' heat and a film's interfaces are left out.", "known_error": "It usually reads low, and it failed its check on films. For about 55 bulk oxide glasses at room temperature, it gave a median 0.8 of the measured value, and 0.65 to 1.1 for eight in ten. About a quarter of those were measured as diffusivities, which we multiplied by our own heat capacities. For 19 oxide and nitride films the median was 0.8 too, but that range was 0.5 to 1.6, and it predicted the changes between one laboratory's films no better than assuming none. In–Zn and In–Ga–Zn oxides read 0.45 to 0.75, and no oxide of Hf or Zr could be checked. Other temperatures are nearly unchecked, and the cold values can be much lower still, as Si₃N₄'s was at 100 K.", "at_300_k_w_per_m_k": 0.881, "along_x_y_and_z_at_300_k_w_per_m_k": [0.876, 0.869, 0.9], "by_temperature_w_per_m_k": {"100 K": 0.463, "150 K": 0.629, "200 K": 0.745, "250 K": 0.826, "300 K": 0.881, "400 K": 0.949, "500 K": 0.985, "600 K": 1.01}}, "dielectric_response": {"method": "Perturbation theory in r²SCAN+rVV10 by our DFT code, on a shifted 2×2×2 mesh, with the ions' part from the harmonic modes at Γ. One soft mode can dominate that part in a cell.", "known_error": "These weren't themselves checked against measurements. In 356 oxide cells both constants were a median 2% above those of a method in VASP, whose static constant erred by about 25% against measured oxides. That one was 1.6 to 1.8 times too high for five of nine films with much La or Zr, and only 0.4 to 0.6 of the four highest measured constants, those of Nb₂O₅, SrTa₂O₆, LaLuO₃ and a bismuth borate.", "electronic_dielectric_constant": 4.82, "static_dielectric_constant": 23.0, "mean_born_charges_e": {"In": 3.55, "O": -2.25, "Sn": 4.18, "W": 6.35}}, "notes_on_the_results": {"remarks": ["1 of the 6 melts showed Bragg peaks at first, and ended amorphous only when cooled again, faster."]}, "run_times": ["r²SCAN+rVV10 relaxation, perturbation theory with a field and Allen–Feldman sums in our DFT code (98 atoms): 643 s on 16 vCPUs (AMD EPYC)."]}